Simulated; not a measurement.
{"formula": "NaMnF3", "space_group": "Pnma", "property": "the elastic constants, and the bulk, shear and Young's moduli", "method": {"name": "small strains, starting from the crystal as relaxed in r²SCAN", "program": "VASP 6.6.1", "run_in": "r²SCAN", "as_run": ["VASP strained the relaxed crystal, in r²SCAN."], "in_general": "The cell is strained slightly along each independent direction, its atoms are relaxed, and the elastic constants are read from the stresses, in the ground state's own method and magnetic order. The moduli are Hill's means for a dense polycrystal at 0 K. They say how a perfect crystal gives at first, and nothing of when it yields or breaks. Our DFT code, VASP or ABINIT gives the forces and stresses, and our own scripts fit the constants to them. Outside our DFT code they also relax the atoms, and they correct VASP's stress for its cutoff."}, "notes": ["VASP strained the relaxed crystal, in r²SCAN."], "structure": {"cell": {"a": 5.737, "b": 7.936, "c": 5.493}, "sites": [["Na", "4c", 0.0608, 0.25, 0.5172], ["Mn", "4a", 0, 0, 0], ["F", "4c", 0.4423, 0.25, 0.3759], ["F", "8d", 0.1953, 0.5655, 0.3097]], "relaxed_in": "r²SCAN", "starting_structure": "a measured one from the Crystallography Open Database"}, "values": {"bulk_modulus_in_GPa": 68, "shear_modulus_in_GPa": 29, "Young's_modulus_in_GPa": 76}, "notes_on_the_results": {"notes": ["Elastic constants in GPa (atoms relaxed under strains of about 1%, x along a and y in the plane of a and b): C₁₁ = 126, C₁₂ = 44.6, C₁₃ = 54.4, C₂₂ = 110, C₂₃ = 41.9, C₃₃ = 97.5, C₄₄ = 22.1, C₅₅ = 31.9, C₆₆ = 28.2.", "A polycrystal, by Hill's mean: bulk modulus 67.8 GPa, shear modulus 28.8 GPa, Young's modulus 75.7 GPa, Poisson's ratio 0.31."]}, "run_times": {"this_calculation": ["The learned potential PET-OMat, finite-difference Hessian to precondition DFT's relaxation, 7 runs (20 atoms): 12 to 14 s each on 4 vCPUs, summing to 89 s.", "VASP, r²SCAN relaxation in a fixed cell for the elastic constants, 4 runs (20 atoms, 72 k-points, spin-polarised): from 13 min (4 steps) to 24 min (5 steps) on 32 vCPUs, summing to 69 min.", "VASP, r²SCAN relaxation in a fixed cell for the elastic constants, 3 runs (20 atoms, 72 k-points, spin-polarised, 3 steps): 14 to 24 min each on 16 vCPUs, summing to 61 min.", "Together these used 53 vCPU-hours."]}}